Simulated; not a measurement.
{"formula": "FePd", "space_group": "P4/mmm", "property": "thermal expansion", "method": {"name": "the quasi-harmonic approximation to first order (Grüneisen's relation), by finite displacements in r²SCAN", "program": "The DFT code for the forces and stresses, with our own scripts for the phonons and their sums", "known_error": "In our test of r²SCAN on 24 metals, mostly elements, the mean coefficient near 300 K was typically 10% from the measured one, and nine in ten were within 27%, while along an axis r²SCAN and PBEsol differed by up to 7 × 10⁻⁶/K in seven metals, and by 17 in a layered one."}, "notes": ["The phonons are frozen waves at 2 special wavevectors, in supercells of up to 8 atoms, with the crystal pulled and pushed by up to 0.8%.", "The wavevectors were chosen by the learned potential PET-OMat, which gives 15.9 × 10⁻⁶/K for the mean coefficient, on a structure that the potential relaxed and DFT didn't. In our tests such a set typically missed a denser one's mean coefficient by 1%, and one time in ten by 4%, and an axis by three times as much.", "The modes and the stiffness are kept as at 0 K, so above 300 K a real crystal's coefficient usually rises further than these do.", "The full quasi-harmonic approximation, which lets the crystal soften as it swells, is no surer than the first order. Here it takes each frequency as a straight line in the strain, which raised its value by 1 to 8% in our test on seven cubic crystals.", "In our test, a finer set of wavevectors typically moved the Grüneisen parameter of a group of modes by under 0.1, but by up to 0.4, and its mean frequency by up to 6%.", "In a metal the axes are much less sure than their mean.", "Left out are defects, melting and other changes of phase, and any anharmonicity beyond the modes' shift with strain.", "The spins are held in their order of 0 K at every temperature, so the change of volume as that order is lost, as in Invar, is left out too, as is their heat capacity.", "Heat's excitation of an ion's low-lying d or f levels isn't calculated, so where such levels are unequally filled the axes can be far off.", "In our test of r²SCAN on magnetic metals, the mean coefficient was 1% too high for Fe, 18% too high for Co, 19% too low for Ni (against values from memory), and 2.4 times the measured one for Cr, which is near its Néel point.", "The electrons are smeared by 0.25 eV, which weakens any anomaly that comes from the Fermi surface.", "A mean coefficient is over the directions, and at one temperature unless a range is named. The bulk moduli are Reuss's bound. Those at 0 and 300 K are the static lattice's at those temperatures' volumes, so they have only the softening that comes from swelling. The modes are grouped by frequency, and their Grüneisen parameters are weighted by heat capacity. Those, the thermal pressures and any compliances are at the volume of 0 K with zero-point motion, and the mean coefficient is the thermal pressure over three times the modulus there.", "The remaining notes are on the crystal's structure and ground state.", "r²SCAN puts the magnetic metals Cr, Fe and Co too low in energy beside many of their compounds, so one that has been made can seem unstable, most of all where that element is among its competing phases.", "r²SCAN can give a metal moments that are too large, or that the real one lacks, and can choose the wrong order."], "caution": "Some of these results are doubtful; see the notes after them.", "structure": {"cell": {"a": 2.706, "c": 3.738}, "sites": [["Fe", "1a", 0, 0, 0], ["Pd", "1d", 0.5, 0.5, 0.5]], "relaxed_in": "r²SCAN", "starting_structure": "a calculated one from the Materials Project"}, "values": {"mean_linear_expansion_at_300_K_1e-6_per_K": 14.4, "expansion_by_axis_at_300_K_1e-6_per_K": {"a": 26, "b": 26, "c": -8.9}, "thermal_pressure_by_axis_at_300_K_MPa_per_K": {"a": 8.5, "b": 8.5, "c": 4.9}, "compliances_at_0_K_per_TPa": {"S11 + S12": 4.42, "S13": -2.37, "S33": 6.42}, "mean_linear_expansion_by_temperature_1e-6_per_K": {"100 K": 10.2, "200 K": 13.5, "300 K": 14.4, "400 K": 14.7, "500 K": 15.0, "700 K": 15.2, "1000 K": null, "1300 K": null}, "mean_linear_expansion_from_300_to_1000_K_1e-6_per_K": null, "fully_quasi_harmonic_expansion_at_300_K_1e-6_per_K": 17.6, "electrons_part_of_expansion_1e-6_per_K": 0.2, "mean_gruneisen_parameter_at_300_K": 2.58, "mean_frequency_by_third_of_the_modes_cm-1": {"lowest": 96, "middle": 165, "highest": 219}, "gruneisen_parameter_by_third_of_the_modes": {"lowest": 3.1, "middle": 2.3, "highest": 2.3}, "part_of_mean_expansion_by_third_of_the_modes_1e-6_per_K": {"lowest": 5.9, "middle": 4.2, "highest": 4.1}, "thermal_pressure_at_300_K_MPa_per_K": 7.5, "zero_point_swelling_percent_of_volume": 0.48, "volume_at_300_K_Å3_per_atom": 13.89, "density_at_300_K_g_per_cm3": 9.7, "static_bulk_modulus_GPa": 177, "bulk_modulus_at_0_K_GPa": 173, "bulk_modulus_at_300_K_GPa": 167, "heat_capacity_at_constant_pressure_at_300_K_J_per_K_mol_atoms": 24.9, "specific_heat_at_300_K_J_per_g_K": 0.307, "electrons_part_of_heat_capacity_J_per_K_mol_atoms": 0.4}, "ground_state": {"method": "r²SCAN", "program": "dft", "energy_above_hull_meV_per_atom": 3, "magnetic_order": "ferromagnetic"}, "notes_on_the_results": {"notes": ["By 1000 K its length along an axis has changed by over 1.7%, beyond which this first-order theory isn't trusted. At face value, and if the crystal stays solid, its mean coefficients in 10⁻⁶/K are 15.4 at 1000 K, 15.6 at 1300 K and an average of 15.1 from 300 to 1000 K, none of which is counted as a result.", "No mode at these wavevectors has a negative Grüneisen parameter.", "In DFT the crystal passes our test of stability at the wavevectors that give these numbers, near the volume that zero-point motion gives it. It is stable throughout the zone in the learned potential PET-OMat, on a structure that the potential relaxed and DFT didn't.", "A separate calculation of its harmonic spectrum, by frozen waves, found no imaginary mode at its own wavevectors."]}, "run_times": {"this_property": ["The learned potential PET-OMat, relaxation, and quasi-harmonic phonons in supercells (2-atom unit cell): 42 s on 4 vCPUs (AMD EPYC).", "r²SCAN single point, 10 runs (2 atoms, 7,776 k-points, spin-polarised): 17 to 30 s each on 4 vCPUs (AMD EPYC), summing to 3.4 min.", "r²SCAN single point, 16 runs (8 atoms, 216 k-points, spin-polarised): 29 to 81 s each on 16 vCPUs, summing to 13 min.", "Together these used 3.7 vCPU-hours."]}}